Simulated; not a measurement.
{"formula": "Cs2KIn3F12", "space_group": "R-3m", "property": "spin–orbit splittings at the band edges", "method": {"name": "r²SCAN with spin–orbit coupling", "program": "dft", "known_error": "In our tests on 11 semiconductors with no atom heavier than tellurium, r²SCAN's split-off energies were typically 5% under the measured ones (in Carrier and Wei, arXiv:cond-mat/0403409), while its gaps are usually too narrow, and its spin splittings have had only one test against measurement (Sakano et al., arXiv:1205.3005)."}, "notes": ["The bands, and so the gap, were made self-consistent with spin–orbit coupling, with no atom moved.", "The crystal has an inversion, which with time reversal keeps every level twofold, so no band's spins are split.", "The remaining notes are on the crystal's structure and ground state.", "The gap of a halide in r²SCAN is typically 25 to 35% too narrow, by our tests."], "structure": {"cell": {"a": 8.006, "c": 18.739}, "sites": [["Cs", "6c", 0, 0, 0.3819], ["K", "3a", 0, 0, 0], ["In", "9d", 0.5, 0, 0.5], ["F", "18h", 0.1283, 0.8717, 0.155], ["F", "18h", 0.1534, 0.8466, 0.7263]], "relaxed_in": "r²SCAN", "starting_structure": "a calculated one from the Alexandria database"}, "values": {"r²SCAN_gap_without_the_coupling_eV": 5.48, "r²SCAN_gap_with_the_coupling_eV": 5.48, "valence_top_at": "Γ", "conduction_bottom_at": "Γ", "valence_spin_splitting_meV": 0, "valence_spin_splitting_coefficient_α_eV_Å": 0, "conduction_spin_splitting_meV": 0, "conduction_spin_splitting_coefficient_α_eV_Å": 0}, "ground_state": {"method": "r²SCAN", "program": "dft", "energy_above_hull_meV_per_atom": 18, "magnetic_order": "none"}, "notes_on_the_results": {"notes": ["Without the coupling, neither edge is a threefold level that lies clear of the other bands, so no split-off energy is given."]}, "run_times": {"this_property": ["r²SCAN+SOC single point with band energies (18 atoms, 3×3×3 k-mesh, with a search for the band edges over many further k-points): 17 s on 16 vCPUs (Intel Xeon)."]}}